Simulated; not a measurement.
{"formula": "BaMg3Au", "space_group": "Pm-3m", "property": "Bader charges", "method": {"name": "r²SCAN, with Bader's analysis of the density", "program": "our DFT code", "known_error": "In our tests on over 100 crystals, our DFT code's and VASP's mean charges of an element differed by 0.01 e in the median, and by about 0.3 e at most, in perchlorates, where our DFT code's match a calculation with all the electrons."}, "notes": ["A Bader charge is not an oxidation state: in a salt it's usually smaller, and in an alloy it also counts how the atoms share the space.", "Our own script averages the atoms' charges, and gives any maximum of the density on a bond between two like atoms of a non-metal or metalloid to those atoms.", "Electrons between the atoms, as in an electride, count as an atom's unless the density has a maximum there.", "The values leave out spin–orbit coupling.", "The remaining notes are on the crystal's structure and ground state.", "r²SCAN can give a metal moments that are too large, or that the real one lacks, and can choose the wrong order."], "structure": {"cell": {"a": 5.233}, "sites": [["Ba", "1a", 0, 0, 0], ["Mg", "3c", 0, 0.5, 0.5], ["Au", "1b", 0.5, 0.5, 0.5]], "relaxed_in": "r²SCAN", "starting_structure": "a calculated one from the Alexandria database"}, "values": {"mean_charges_e": {"Ba": 0.93, "Mg": 1.16, "Au": -4.42}, "mean_basin_volumes_Å3": {"Ba": 34.6, "Mg": 13.4, "Au": 68.3}}, "ground_state": {"method": "r²SCAN", "program": "our DFT code", "energy_above_hull_meV_per_atom": 61, "magnetic_order": "ferromagnetic"}, "run_times": {"this_property": ["Our DFT code, r²SCAN single point with Bader charges (5 atoms, 686 k-points, spin-polarised): 44 s on 4 vCPUs (Intel Xeon)."]}}